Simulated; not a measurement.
{"formula": "GaNb3O9", "space_group": "Pmc2_1", "property": "spontaneous polarisation and its reversal", "method": {"name": "r²SCAN, by the Berry phase along a path from a relaxed non-polar structure, at 0 K", "program": "The DFT code, with our own scripts for that structure, the path, the branch and the barrier", "known_error": "In our tests on 22 ferroelectric phases, the polarisation at 0 K was typically 28% from the one measured at finite temperature and usually too high, by half or more in all five with barriers under 5 meV per atom. At worst it was 6.6 times the measured one in SrBi₂Ta₂O₉ and 3.5 times in Sn₂P₂S₆, or 1.9 and 2.3 times other published values, which we took up only after seeing those misses. No measurement tests the barrier or the field."}, "notes": ["The polarisation is the change from the reference, a non-polar structure halfway to the reversed crystal, on the one branch that the Berry phase follows over 6 points of a path from there to the crystal, which are interpolated and not relaxed. It is the charge that this route carries, and one that moves other atoms, or turns whole molecules, can give another size or the opposite sign.", "The reference was relaxed with its symmetry held, and is given with its own axes, origin and order of sites.", "The shifts of the crystal's sites run from the reference to the crystal, and are measured from the mean of the O atoms.", "The reference is the top of the path. Another route could be easier.", "Of six far references that were found, DFT was given only the two that a learned potential, PET-OMat, chose after relaxing each itself. No value here is the potential's.", "References were sought only in the crystal's primitive cell. An antipolar order that needs a larger cell wasn't tried, and could lie far lower, even below the crystal.", "The remaining notes are on the crystal's structure and ground state.", "In a wide-gap oxide of Ti, V, Nb, Ta, Mo or W, the gap in r²SCAN is typically 0 to 15% below the measured edge of absorption, by our tests."], "caution": "Some of these results are doubtful; see the notes after them.", "values": {"spontaneous_polarisation_μC_per_cm2": 2.6, "switching_barrier_upper_bound_meV_per_atom": 9.8, "polar_well_depth_upper_bound_meV_per_atom": 9.8, "ideal_switching_field_upper_bound_MV_per_cm": null, "its_components_along_the_axes_μC_per_cm2": {"c": 2.6}, "quanta_between_branches_μC_per_cm2": {"c": 38.2}, "shifts_along_the_polarisation_Å": {"Ga": 0.14, "Nb1": -0.35, "Nb2": 0.22, "O1": 0.06, "O2": 0.05, "O3": -0.1, "O4": 0.06, "O5": -0.05, "O6": -0.02}, "reference_band_gap_eV": 2.75, "reference_energy_above_the_crystal_meV_per_atom": 9.8, "reference_structure": {"space_group": "Pmma", "cell": {"a": 7.33, "b": 8.765, "c": 4.9}, "sites": [["Ga", "2e", 0.25, 0, 0.0341], ["Nb", "2b", 0, 0.5, 0], ["Nb", "4h", 0, 0.1894, 0.5], ["O", "2f", 0.25, 0.5, 0.1343], ["O", "4i", 0.0707, 0, 0.7545], ["O", "4k", 0.25, 0.1555, 0.3108], ["O", "8l", 0.0718, 0.3308, 0.7519]]}}, "structure": {"cell": {"a": 8.649, "b": 4.851, "c": 7.482}, "sites": [["Ga", "2a", 0, 0.0274, 0], ["Nb", "2b", 0.5, 0.0114, 0.1856], ["Nb", "4c", 0.1914, 0.488, 0.7612], ["O", "2a", 0, 0.2435, 0.3108], ["O", "2a", 0, 0.2571, 0.6676], ["O", "2b", 0.5, 0.1556, 0.9682], ["O", "4c", 0.1582, 0.3023, 0.9905], ["O", "4c", 0.3234, 0.2374, 0.6535], ["O", "4c", 0.3394, 0.2557, 0.3012]], "relaxed_in": "r²SCAN", "starting_structure": "a calculated one from the Open Quantum Materials Database"}, "ground_state": {"method": "r²SCAN", "program": "dft", "energy_above_hull_meV_per_atom": 90, "magnetic_order": "none"}, "notes_on_the_results": {"notes": ["No switching field is given, since the polarisation, as interpolated over 4 even steps, grows only slowly along part of the path, or falls there.", "The path has a gap at every point that was calculated.", "The search went on to far references, which take a large shear, or a shift of over 1.2 Å for some atom or 0.56 Å as a root mean square. Their paths' values are printed only for comparison, since a real crystal may well not switch by so long a route.", "A far one, in space group Pmma, lies 229 meV per atom above the crystal. Its unrelaxed path's barrier is 251 meV per atom, and it carries 2.6 μC/cm².", "A far one, in space group P2_1/m, lies 59.2 meV per atom above the crystal. Its unrelaxed path's barrier is 261 meV per atom, and it carries 117 μC/cm².", "The remaining notes are on the crystal's structure and ground state.", "The crystal's relaxation began in space group P2_1 with 26 atoms in the primitive cell, and ended within 0.03 Å of the higher symmetry of space group Pmc2_1."]}, "run_times": {"this_property": ["r²SCAN relaxation, 5 runs (26 atoms): from 8 s (36 k-points, 2 steps) to 22 s (36 k-points, 11 steps) on 16 vCPUs (AMD EPYC), summing to 73 s.", "r²SCAN single point, 3 runs (26 atoms): from 8 s (120 k-points) to 14 s (144 k-points) on 16 vCPUs (AMD EPYC), summing to 33 s.", "r²SCAN single point with band energies, 5 runs (26 atoms, 36 k-points): from 10 s (bands at 21 k-points) to 14 s (bands at 99 k-points) on 16 vCPUs (AMD EPYC), summing to 57 s.", "r²SCAN single point with band energies, 4 runs (26 atoms, 36 k-points): from 15 s (bands at 6 k-points) to 20 s (bands at 17 k-points) on 4 vCPUs, summing to 69 s.", "r²SCAN single point with Berry-phase polarisation, 17 runs (26 atoms): from 21 s (60 k-points) to 77 s (96 k-points) on 4 vCPUs, summing to 13 min.", "r²SCAN single point with Berry-phase polarisation, 11 runs (26 atoms, 120 k-points): 14 to 19 s each on 16 vCPUs (AMD EPYC), summing to 3.0 min.", "The learned potential PET-OMat, screening of polarisation-switching paths (26 atoms, 6 paths): 64 s on 4 vCPUs (AMD EPYC).", "Together these used 2.5 vCPU-hours."]}}